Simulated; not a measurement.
{"series": "infrared bands: on bare Si(100), with buckled dimers (p(2×2)): HfCl₄ loses one Cl after another, the first as it arrives from the gas", "what_changes": "the number of ligands already lost", "about": "These values are gathered from the members' own records, and the series may have further members that aren't given here. A pair of members is compared in the methods that have both. The methods disagree on it if two put it in opposite orders, each by more than any stated margin, and it's otherwise too close to tell if one is within that margin. Signs are counted likewise. A percentage is null where the mean size is within the margin. Agreement between methods doesn't show that they're right.", "quantities": [{"quantity": "the harmonic wavenumber of the highest heavy-atom stretch of Hal on A, after the step, in cm⁻¹", "methods_and_checks": ["Plane-wave PAW DFT on slabs in VASP 6.6.1, with each method's force constants at its own minimum, for the atoms around the named group alone. In the quantity's name, M stands for an added group's central atom, A for one of the face's own atoms other than C, N, O or a chalcogen, and Hal for a halogen. A mean is over r²SCAN+rVV10's modes of that motion, by our code's assignment, whatever their phase or intensity, so neither it nor a highest mode need be where a member's band peaks. The other methods' modes are matched to those. Anharmonicity, which these values lack, lowers a stretch of H by about 4%, or more if it's hydrogen-bonded. Against 31 measured bands of groups on semiconductors, r²SCAN+rVV10's wavenumbers (with anharmonicity for stretches of H, and otherwise harmonic) are a median 0.6% off, or 12 cm⁻¹, with 12 too high. 30 are within 6%, and the worst is 7% off. Of 23 differences of 20 cm⁻¹ or more between like bands, 23 have the right sign, and their median error is 30%. That passed our marks, which were a median of 2.5%, nine in ten within 6%, four signs in five, and differences to 50%."], "members": [{"member": "0", "note": "Here it's the highest heavy-atom stretch of Cl on Si.", "r²SCAN+rVV10": 528.0, "rev-vdW-DF2": 503.0, "PBEsol": 520.0}, {"member": "1", "note": "Here it's the highest heavy-atom stretch of Cl on Si.", "r²SCAN+rVV10": 532.0}]}, {"quantity": "the harmonic wavenumber of the highest heavy-atom stretch of Hal on M, after the step, in cm⁻¹", "methods_and_checks": ["Plane-wave PAW DFT on slabs in VASP 6.6.1, with each method's force constants at its own minimum, for the atoms around the named group alone. In the quantity's name, M stands for an added group's central atom, A for one of the face's own atoms other than C, N, O or a chalcogen, and Hal for a halogen. A mean is over r²SCAN+rVV10's modes of that motion, by our code's assignment, whatever their phase or intensity, so neither it nor a highest mode need be where a member's band peaks. The other methods' modes are matched to those. Anharmonicity, which these values lack, lowers a stretch of H by about 4%, or more if it's hydrogen-bonded. Against 31 measured bands of groups on semiconductors, r²SCAN+rVV10's wavenumbers (with anharmonicity for stretches of H, and otherwise harmonic) are a median 0.6% off, or 12 cm⁻¹, with 12 too high. 30 are within 6%, and the worst is 7% off. Of 23 differences of 20 cm⁻¹ or more between like bands, 23 have the right sign, and their median error is 30%. That passed our marks, which were a median of 2.5%, nine in ten within 6%, four signs in five, and differences to 50%."], "members": [{"member": "0", "note": "Here it's the highest heavy-atom stretch of Cl on Hf.", "r²SCAN+rVV10": 392.0, "rev-vdW-DF2": 383.0, "PBEsol": 389.0}, {"member": "1", "note": "Here it's the highest heavy-atom stretch of Cl on Hf.", "r²SCAN+rVV10": 396.0, "rev-vdW-DF2": 389.0, "PBEsol": 395.0}], "agreement": {"margin": 10.0, "all methods": {"on_each_member's_sign": {"agree": 2, "disagree": 0}, "on_each_pair's_order": {"agree": 0, "disagree": 0, "too_close_to_tell": 1}}, "rev-vdW-DF2 against r²SCAN+rVV10": {"on_each_member's_sign": {"agree": 2, "disagree": 0}, "on_each_pair's_order": {"agree": 0, "disagree": 0, "too_close_to_tell": 1}, "mean_difference": -8.0, "mean_absolute_difference_as_percent_of_the_mean_size": 2.0, "mean_absolute_difference_in_changes_between_members_as_percent_of_their_mean_size": null}, "PBEsol against r²SCAN+rVV10": {"on_each_member's_sign": {"agree": 2, "disagree": 0}, "on_each_pair's_order": {"agree": 0, "disagree": 0, "too_close_to_tell": 1}, "mean_difference": -2.0, "mean_absolute_difference_as_percent_of_the_mean_size": 0.5, "mean_absolute_difference_in_changes_between_members_as_percent_of_their_mean_size": null}}}]}